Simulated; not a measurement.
{"material": "amorphous Ti₀.₉Tb₀.₁O₁.₉₅ on 4H-SiC", "family": "amorphous insulators on GaN and silicon carbide", "design": {"channel": "4H-SiC", "host": "Ti", "guest": "Tb", "share": 0.1, "nitrogen": 0}, "what": "one cell of amorphous Ti₀.₉Tb₀.₁O₁.₉₅", "formula": "Tb4Ti32O70", "method": "Quenched from the melt with the learned potential PET-MAD, which also gave the vibrations, and relaxed with its cell in r²SCAN (our DFT code). The gap with vibrations is from one snapshot, so its difference from the gap at rest is noisy. A gap is at Γ. It passes over one filled level for every 20 anions, and up to as many empty ones that are spread over fewer than ten atoms. The number of empty levels that are passed over is 1 in r²SCAN, 1 in HSE06, and in dielectric-dependent PBE0 1 at rest and 0 in the snapshot. So those four gaps may not all end on the same level. With no empty level passed over in each, and the same filled ones, the gaps would be 3.33, 4.55, 5.10 and 5.02 eV. Our DFT code is version 0.2.0, and VASP is version 6.6.1, in our patched build r10. PET-MAD gives forces in two ways, as the gradient of its energy and by a quicker direct prediction, which needn't agree with it. This cell was quenched with the gradient, and the glasses in the method's own check against measurements with the direct forces. The optical permittivity is from r²SCAN in VASP.", "check_against_measurements": {"summary": "Barriers for holes were compared with 18 photoemission values from three groups, mostly of simple oxides on GaN. A change of insulator within one group's values was 0.63 eV off, against 1.03 eV for predicting no change, but among the metal oxides alone it was hardly better than predicting no change. Barriers for electrons failed the same check (1.6 eV off, no better than no change), and oxynitrides, the interface's own dipole and the other properties are unchecked.", "properties": {"barrier for holes": {"bar": "missed, with an error in a change of 0.63 eV, where 0.5 was allowed and predicting no change gives 1.03", "least_change_taken_as_resolved": "0.65 eV"}}, "failed": {"barrier for electrons": "an error in a change of 1.63 eV, against a bar of 0.50 and 1.60 for predicting no change"}}, "known_limit": "Against 12 measured cases on GaN and SiC, ten of this method's conduction edges were within about 0.8 eV, as often high as low. MgO's was about 3 eV too low, and that of an oxide of Al and Ti 1.5 eV too high. So a change in the barrier for electrons between insulators was no better than predicting none. Where our DFT code holds a lanthanide's 4f shell in the core, it uses pslibrary's PAW files with an added f projector. That projector was set by agreement with VASP, so a repeat in VASP isn't wholly independent.", "caveats": ["The learned potential treated Tb as Y. DFT has Tb with its 4f shell in the core, so the edges leave out any 4f levels.", "By our own rule, a cell is partly crystallised if its cations' strongest Bragg peak is over half a perfect crystal's. Glassy ones have 0.15 to 0.4 of it, and some lie between.", "The hybrid's gaps of these glasses can miss those of real films by about 2 eV either way. Silica's is 9.9 eV against a measured 8.9 (Afanas'ev and Stesmans, 2000), and MgO's barriers on GaN are 2.3 eV for holes and 0.1 for electrons, against a measured 1.2 and 2.8 (Supardan and colleagues, 2019)."], "quench_ps": 14.7, "partly_crystallised": false, "density_g_cm3": 3.725, "optical_permittivity_zz": 4.385, "gap_ev": {"r2scan": 3.509, "hse06": 4.712, "dielectric_dependent_pbe0": 5.265, "dielectric_dependent_pbe0_with_vibrations": 5.024}, "cations": {"Tb": {"anions_around": 7.75, "median_bond_angstrom": 2.319}, "Ti": {"anions_around": 5.125, "median_bond_angstrom": 1.894}}, "largest_force_left_ev_angstrom": 0.034, "structure_from_learned_potential": {"lattice_angstrom": [[11.398, 0.0, 0.0], [0.0, 11.398, 0.0], [0.0, 0.0, 11.398]], "sites_fractional": [["O", 0.7812, 0.5111, 0.3758], ["Tb", 0.3901, 0.6884, 0.4956], ["Ti", 0.5541, 0.7544, 0.7424], ["Ti", 0.4314, 0.0813, 0.0502], ["Ti", 0.6789, 0.907, 0.9786], ["Ti", 0.1535, 0.8818, 0.6434], ["O", 0.4445, 0.7078, 0.3064], ["O", 0.8803, 0.6997, 0.183], ["O", 0.1609, 0.8536, 0.8377], ["O", 0.6079, 0.606, 0.7908], ["O", 0.1769, 0.5572, 0.1991], ["O", 0.9815, 0.4746, 0.0648], ["O", 0.4741, 0.9705, 0.4131], ["Ti", 0.3414, 0.0536, 0.3064], ["O", 0.091, 0.2057, 0.5533], ["Ti", 0.3979, 0.3414, 0.3973], ["Tb", 0.6258, 0.9673, 0.2867], ["Ti", 0.3352, 0.4188, 0.6904], ["Tb", 0.0624, 0.2745, 0.373], ["Ti", 0.2098, 0.5166, 0.3503], ["O", 0.374, 0.4167, 0.8516], ["O", 0.0659, 0.9622, 0.1729], ["O", 0.2978, 0.0693, 0.5176], ["O", 0.918, 0.8907, 0.6424], ["O", 0.4528, 0.0055, 0.1973], ["Ti", 0.7238, 0.7249, 0.1698], ["Ti", 0.3025, 0.7682, 0.9223], ["O", 0.8506, 0.7406, 0.4908], ["O", 0.3686, 0.5165, 0.3915], ["Ti", 0.0436, 0.744, 0.8832], ["O", 0.8961, 0.3144, 0.4826], ["O", 0.6729, 0.1753, 0.8189], ["O", 0.0798, 0.7303, 0.6691], ["O", 0.6543, 0.1496, 0.2519], ["O", 0.9013, 0.6828, 0.8194], ["Ti", 0.935, 0.8497, 0.164], ["O", 0.9011, 0.1511, 0.7241], ["Ti", 0.8458, 0.3868, 0.0355], ["Ti", 0.2917, 0.2984, 0.9054], ["O", 0.728, 0.7416, 0.6694], ["O", 0.3998, 0.745, 0.8048], ["O", 0.0306, 0.2315, 0.1859], ["O", 0.5082, 0.3736, 0.264], ["Ti", 0.1194, 0.1151, 0.1385], ["Ti", 0.7484, 0.6267, 0.8704], ["O", 0.1982, 0.3745, 0.0116], ["O", 0.5896, 0.6237, 0.5082], ["O", 0.2301, 0.2761, 0.7604], ["O", 0.6792, 0.7461, 0.3269], ["Ti", 0.5793, 0.4733, 0.6117], ["O", 0.4897, 0.0743, 0.662], ["O", 0.9408, 0.5719, 0.6046], ["O", 0.3255, 0.9227, 0.9703], ["O", 0.5438, 0.3961, 0.4794], ["O", 0.7392, 0.4568, 0.6149], ["O", 0.7783, 0.4866, 0.9294], ["O", 0.7837, 0.8992, 0.1511], ["Ti", 0.5917, 0.1955, 0.6852], ["O", 0.6013, 0.6078, 0.1526], ["Ti", 0.2246, 0.1787, 0.6161], ["Ti", 0.8528, 0.47, 0.5025], ["O", 0.3396, 0.1358, 0.911], ["O", 0.1553, 0.6416, 0.9406], ["O", 0.4901, 0.2273, 0.0652], ["Ti", 0.8913, 0.7331, 0.6536], ["O", 0.7292, 0.3631, 0.139], ["O", 0.1121, 0.0897, 0.9707], ["O", 0.869, 0.2494, 0.9628], ["O", 0.7264, 0.922, 0.4629], ["O", 0.2992, 0.8479, 0.5963], ["O", 0.8044, 0.9888, 0.923], ["Ti", 0.117, 0.9471, 0.3408], ["Ti", 0.1318, 0.5121, 0.054], ["Ti", 0.8204, 0.1365, 0.8606], ["O", 0.6097, 0.8592, 0.8395], ["O", 0.9934, 0.8102, 0.0096], ["O", 0.1894, 0.0358, 0.7197], ["O", 0.0862, 0.9206, 0.5042], ["O", 0.1594, 0.1013, 0.3259], ["O", 0.5229, 0.3421, 0.6973], ["O", 0.1932, 0.4981, 0.6717], ["O", 0.2608, 0.8991, 0.3225], ["O", 0.1998, 0.6493, 0.4645], ["O", 0.5738, 0.0201, 0.0014], ["Ti", 0.1031, 0.5798, 0.5752], ["Ti", 0.8946, 0.9138, 0.4794], ["Tb", 0.5946, 0.5339, 0.3357], ["Ti", 0.5989, 0.2724, 0.1788], ["O", 0.2363, 0.3549, 0.3365], ["O", 0.4204, 0.5446, 0.6367], ["O", 0.4075, 0.1906, 0.3562], ["O", 0.584, 0.8313, 0.1284], ["O", 0.9596, 0.8687, 0.3311], ["O", 0.3272, 0.3103, 0.5594], ["Ti", 0.8671, 0.1806, 0.5693], ["Ti", 0.219, 0.0209, 0.8836], ["O", 0.7305, 0.7296, 0.9893], ["O", 0.0693, 0.4734, 0.4398], ["Ti", 0.688, 0.7635, 0.4993], ["O", 0.525, 0.8209, 0.5908], ["Ti", 0.4766, 0.7143, 0.1569], ["Ti", 0.4209, 0.9722, 0.5597], ["O", 0.2831, 0.1176, 0.147], ["O", 0.3615, 0.6929, 0.048], ["O", 0.708, 0.1828, 0.5776], ["O", 0.9067, 0.0746, 0.4587]]}, "structure_after_r2scan": {"lattice_angstrom": [[11.477, 0.068, -0.038], [0.068, 11.426, -0.126], [-0.038, -0.126, 11.177]], "sites_fractional": [["O", 0.7823, 0.5018, 0.3833], ["Tb", 0.3905, 0.6859, 0.4959], ["Ti", 0.5537, 0.7574, 0.7432], ["Ti", 0.4207, 0.0714, 0.0494], ["Ti", 0.6765, 0.9123, 0.9796], ["Ti", 0.1583, 0.8817, 0.6449], ["O", 0.4497, 0.7043, 0.3064], ["O", 0.8783, 0.6969, 0.1762], ["O", 0.1679, 0.8497, 0.8412], ["O", 0.6008, 0.6086, 0.7915], ["O", 0.1731, 0.5557, 0.1965], ["O", 0.9848, 0.4666, 0.0557], ["O", 0.4783, 0.9708, 0.413], ["Ti", 0.3359, 0.0563, 0.3129], ["O", 0.1109, 0.2147, 0.5654], ["Ti", 0.3976, 0.3427, 0.398], ["Tb", 0.6222, 0.9796, 0.2771], ["Ti", 0.3379, 0.419, 0.7039], ["Tb", 0.0636, 0.2741, 0.384], ["Ti", 0.2096, 0.5122, 0.3491], ["O", 0.3823, 0.4328, 0.8662], ["O", 0.0553, 0.9688, 0.177], ["O", 0.3024, 0.0675, 0.5112], ["O", 0.9117, 0.8925, 0.643], ["O", 0.4431, 0.998, 0.1972], ["Ti", 0.7245, 0.7247, 0.1622], ["Ti", 0.3059, 0.7701, 0.9236], ["O", 0.8481, 0.7398, 0.4908], ["O", 0.3674, 0.5147, 0.3874], ["Ti", 0.0497, 0.7376, 0.8807], ["O", 0.8986, 0.3109, 0.4993], ["O", 0.6675, 0.1776, 0.8234], ["O", 0.0787, 0.7325, 0.6733], ["O", 0.6394, 0.1607, 0.2296], ["O", 0.9075, 0.6805, 0.8202], ["Ti", 0.9349, 0.8476, 0.1624], ["O", 0.8935, 0.1436, 0.7181], ["Ti", 0.8424, 0.3919, 0.0259], ["Ti", 0.3319, 0.3018, 0.9308], ["O", 0.732, 0.7356, 0.6821], ["O", 0.4003, 0.7472, 0.8021], ["O", 0.0282, 0.2338, 0.1904], ["O", 0.5041, 0.3751, 0.2524], ["Ti", 0.115, 0.1169, 0.1404], ["Ti", 0.7487, 0.6304, 0.8565], ["O", 0.2134, 0.3666, 0.0176], ["O", 0.591, 0.6229, 0.5093], ["O", 0.2694, 0.2749, 0.7692], ["O", 0.6816, 0.7362, 0.3262], ["Ti", 0.5745, 0.4768, 0.6132], ["O", 0.4806, 0.0808, 0.6679], ["O", 0.9422, 0.5726, 0.6046], ["O", 0.3312, 0.923, 0.9771], ["O", 0.5452, 0.397, 0.4759], ["O", 0.7354, 0.4596, 0.63], ["O", 0.7823, 0.4898, 0.9151], ["O", 0.7836, 0.8987, 0.1517], ["Ti", 0.5854, 0.1982, 0.6872], ["O", 0.6037, 0.6091, 0.1429], ["Ti", 0.2436, 0.1818, 0.6225], ["Ti", 0.847, 0.4655, 0.5175], ["O", 0.3322, 0.1254, 0.9112], ["O", 0.1561, 0.6332, 0.939], ["O", 0.462, 0.24, 0.0416], ["Ti", 0.8925, 0.7345, 0.656], ["O", 0.7194, 0.3716, 0.1249], ["O", 0.1031, 0.0847, 0.9719], ["O", 0.8687, 0.2515, 0.9569], ["O", 0.7259, 0.9209, 0.4579], ["O", 0.3026, 0.8491, 0.5934], ["O", 0.8017, 0.9916, 0.9245], ["Ti", 0.115, 0.948, 0.3426], ["Ti", 0.1344, 0.5036, 0.0491], ["Ti", 0.8157, 0.1354, 0.8582], ["O", 0.6009, 0.871, 0.8401], ["O", 0.9987, 0.8088, 0.01], ["O", 0.1927, 0.0336, 0.7202], ["O", 0.0855, 0.9215, 0.5082], ["O", 0.1595, 0.102, 0.3305], ["O", 0.5223, 0.3454, 0.7023], ["O", 0.1946, 0.496, 0.6805], ["O", 0.2566, 0.8983, 0.3217], ["O", 0.2, 0.6455, 0.4691], ["O", 0.5756, 0.0293, 0.0167], ["Ti", 0.1055, 0.5756, 0.5786], ["Ti", 0.8919, 0.9104, 0.478], ["Tb", 0.5997, 0.5299, 0.33], ["Ti", 0.5868, 0.2816, 0.1531], ["O", 0.2367, 0.3519, 0.3342], ["O", 0.4204, 0.5445, 0.637], ["O", 0.4102, 0.1911, 0.3524], ["O", 0.5854, 0.8325, 0.1271], ["O", 0.964, 0.8589, 0.3321], ["O", 0.3353, 0.3131, 0.5578], ["Ti", 0.8486, 0.1759, 0.5662], ["Ti", 0.2143, 0.0183, 0.8863], ["O", 0.7308, 0.7343, 0.9797], ["O", 0.0758, 0.469, 0.4445], ["Ti", 0.6871, 0.7622, 0.4929], ["O", 0.5293, 0.8225, 0.5899], ["Ti", 0.4794, 0.7148, 0.1547], ["Ti", 0.4238, 0.9711, 0.5599], ["O", 0.2798, 0.117, 0.1494], ["O", 0.3613, 0.69, 0.0486], ["O", 0.6907, 0.1821, 0.5671], ["O", 0.9046, 0.0732, 0.4557]]}, "run_times": ["r²SCAN and HSE06 on the channel's crystal in our DFT code (8 atoms): 8 s on 16 vCPUs (Intel Xeon).", "melt and quench of the insulator on the channel with PET-MAD, 10 runs (283 atoms): 989 to 1,533 s each on 16 vCPUs (AMD EPYC, Intel Xeon).", "r²SCAN relaxation of the stack in our DFT code, 10 runs (379 atoms): 213 to 399 s each on 16 vCPUs (AMD EPYC, Intel Xeon).", "melt, quench and vibrations of the glass with PET-MAD, on its energy's gradient, 6 runs (106 atoms): 2,608 to 4,984 s each on 4 vCPUs (AMD EPYC, Intel Xeon).", "r²SCAN relaxation of the glass in our DFT code, 6 runs (106 atoms): 219 to 380 s each on 16 vCPUs (AMD EPYC).", "levels of the glass in our DFT code, once with HSE06 and twice with dielectric-dependent PBE0, 6 runs (106 atoms): 284 to 649 s each on 16 vCPUs (AMD EPYC, Intel Xeon)."]}